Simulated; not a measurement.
{"material": "amorphous SiO₂/largely crystalline HfO₂ with an oxide layer of 50% Mg and 50% Nb", "family": "dipole layers between amorphous silica and largely crystalline hafnia", "design": {"dopant": "Nb", "codopant": "Mg", "share": 50}, "added_cations_1e14_per_cm2": {"Mg": 3.63, "Nb": 3.63}, "method": "Learned potentials made this structure. NEP89 quenched the two films, and PET-MAD relaxed them, and then, with every mass set to 25 u, melted the middle of the stack at 5000 K, held it at 3200 K for 4.5 ps, cooled it to 1400 K in 9 ps and then to 100 K, and relaxed it. r²SCAN at 500 eV (PAW, Γ point, dipole correction) then relaxed it for up to 12 steps, towards 0.12 eV/Å. Atoms tagged 0 stayed where the potentials put them, and those tagged 2 moved as one body. The undoped stacks' and crystalline oxides' values were calculated beforehand in the DFT code, with the same PAW files. A threshold shift is the vacuum step of a blank, which is the same stack with a layer of HfO₂, less this stack's.", "check_against_measurements": "This method missed its check: for six elements, differences between mean shifts were 0.32 V off, where 0.25 was allowed and predicting no change gives 0.44. That supports a large change's direction, and not its size. The other quantities are unchecked. No measured shift was compared for Nb.", "limits": "There is no silicon channel, gate metal or fixed charge, and the layer was put at the interface by hand. The potentials have no explicit long-range electrostatics. PET-MAD's energies favour large dipoles more than r²SCAN's do, so it probably exaggerates differences between layers. The slab's free faces can set its gap. The melt's height is fixed by an assumed volume for each oxide, which the added thickness mostly repeats.", "note": "This is one small glass. Its step scatters from glass to glass by 0.6 to 1.2 V, depending on the layer, so only the mean of many is a prediction. A state's shares are as the DFT code divides it among the atoms, and another division would give other shares.", "zero_of_the_shifts": "The blank only adds HfO₂ to HfO₂, which should shift nothing, yet its vacuum step lies 0.26 ± 0.05 V from that of the stack with no layer, for an unknown cause. So the zero of these shifts is unsure by about that much, and those from the blank were mostly more negative than the measured ones. This layer's mean shift is negative from the blank and positive from the stack with no layer, so the calculation doesn't show which way it moves a threshold.", "threshold_shift_of_all_cells_V": {"mean": -0.062, "standard_error": 0.082, "cells": 128, "mean_from_the_stack_with_no_layer": 0.203}, "r2SCAN": {"vacuum_step_hafnia_less_silica_eV": -0.99, "slab_gap_eV": 3.242, "highest_filled_state_shares": {"Si": 0.01, "O": 0.9, "Hf": 0.07, "Mg": 0.01, "Nb": 0.0}, "lowest_empty_state_shares": {"Si": 0.0, "O": 0.33, "Hf": 0.09, "Mg": 0.0, "Nb": 0.58}, "threshold_shift_V": -0.483, "largest_force_left_eV_per_angstrom": 0.119, "dopants": {"Mg": {"effective_coordination_number": 3.86, "oxygen_bond_angstrom": 1.989, "share_of_its_oxygens_on_Si": 0.27, "share_of_its_oxygens_on_Hf": 0.67}, "Nb": {"effective_coordination_number": 4.63, "oxygen_bond_angstrom": 1.914, "share_of_its_oxygens_on_Si": 0.06, "share_of_its_oxygens_on_Hf": 0.78}}, "Si_O_Si_bridges": 45, "oxygens_on_one_Si": 6, "O_O_bonds": 0}, "structure_from_the_learned_potentials": {"cell_angstrom": [10.5, 10.5, 29.0], "elements": "Si Si O O O O O Si O O Si O O O Si O O O Si O O Si Si O O O O Si O O O O Si O Si O Si O Si O O O O O Si O Si Si Si O O Si Si O O O O O O Si O O O O O Si O Si Si O Si O O O O Hf O Hf Hf Hf O O O O O O Hf Hf Hf O O O Hf Hf Hf O O O O O Hf O O O O Hf Hf O O Hf O Hf O O O Hf Hf O O O Hf Hf O O Hf O Hf Hf O Hf O Hf O O O O O O O O O O O O Mg O O O Nb O O Mg O O Nb O O Mg O O O Nb O Mg O Nb", "tags": "0001110101000000110010010001101100011110110111111000000001011011000101102221221221121121121221121121222211112222121212121211112221221111111122221111111111111111111111", "positions_angstrom": [[7.484, 8.54, 6.227], [7.099, 0.85, 6.216], [1.597, 6.34, 5.884], [6.132, 10.494, 12.21], [5.409, 4.664, 12.045], [8.467, 0.667, 11.358], [4.735, 9.194, 8.893], [2.27, 7.421, 11.278], [6.748, 2.186, 5.349], [0.441, 0.66, 10.852], [2.865, 2.581, 6.352], [6.34, 3.605, 7.46], [8.898, 7.745, 6.274], [1.711, 3.65, 5.915], [1.023, 4.974, 6.526], [5.766, 0.5, 7.115], [3.512, 6.424, 11.698], [8.01, 4.51, 11.942], [5.43, 6.338, 5.99], [4.28, 2.982, 5.712], [6.568, 2.449, 11.121], [6.027, 9.98, 8.366], [9.657, 0.68, 8.046], [10.07, 2.966, 11.632], [5.428, 6.012, 7.606], [2.886, 7.628, 7.841], [1.308, 4.886, 8.128], [3.911, 4.888, 11.5], [1.384, 6.412, 10.385], [9.919, 5.189, 6.334], [6.598, 0.317, 9.605], [10.3, 5.433, 12.699], [6.574, 5.019, 8.242], [10.076, 2.051, 8.84], [5.82, 3.424, 5.919], [1.53, 3.083, 10.063], [6.882, 0.868, 11.084], [3.051, 3.816, 12.478], [4.956, 0.2, 13.327], [6.456, 7.503, 5.561], [3.602, 1.876, 10.661], [9.842, 4.97, 10.029], [7.07, 8.876, 7.775], [1.583, 7.967, 12.624], [6.651, 4.048, 11.234], [6.571, 4.76, 9.795], [9.57, 4.577, 11.58], [3.253, 2.137, 12.261], [9.62, 10.149, 10.719], [3.097, 2.569, 7.951], [2.08, 8.963, 5.755], [1.762, 10.338, 6.586], [2.645, 7.499, 6.237], [8.332, 1.097, 7.235], [2.472, 10.2, 8.029], [7.482, 9.965, 5.415], [10.321, 6.966, 8.285], [2.64, 8.643, 10.268], [4.007, 6.961, 5.547], [0.496, 5.812, 9.225], [1.943, 1.459, 12.9], [2.395, 1.121, 5.831], [9.413, 9.998, 9.115], [3.746, 4.358, 9.957], [0.201, 0.15, 6.915], [9.241, 6.435, 7.164], [7.943, 5.784, 7.855], [0.249, 2.179, 10.314], [3.154, 8.936, 8.763], [9.627, 8.896, 11.629], [3.043, 2.946, 9.528], [5.884, 4.93, 5.263], [5.612, 4.154, 21.721], [5.615, 7.654, 21.714], [8.14, 0.66, 21.915], [9.971, 7.686, 19.693], [8.137, 7.658, 21.912], [4.356, 0.654, 23.298], [6.212, 7.814, 19.255], [9.606, 4.156, 23.31], [2.886, 7.651, 21.905], [6.787, 5.723, 19.994], [4.409, 6.843, 19.634], [0.365, 0.667, 21.717], [8.235, 7.542, 18.66], [9.474, 5.723, 19.863], [4.357, 4.152, 23.304], [5.976, 2.388, 18.152], [0.423, 4.108, 16.212], [5.646, 2.406, 23.678], [9.596, 1.785, 19.459], [0.362, 4.154, 21.727], [9.606, 7.657, 23.299], [2.805, 2.43, 17.668], [7.975, 5.435, 18.342], [3.206, 2.4, 23.733], [1.687, 9.24, 20.083], [9.598, 9.755, 19.682], [0.398, 9.409, 23.661], [3.092, 6.276, 17.461], [1.774, 9.405, 22.194], [0.364, 7.653, 21.716], [2.89, 0.657, 21.908], [3.207, 9.402, 23.719], [1.649, 0.806, 17.878], [0.765, 0.58, 19.638], [4.441, 9.777, 16.451], [4.518, 1.298, 17.201], [8.456, 5.912, 23.732], [9.609, 0.658, 23.301], [5.617, 0.664, 21.719], [1.77, 2.404, 22.207], [2.244, 2.891, 15.844], [5.645, 9.405, 23.666], [1.574, 4.048, 17.955], [7.022, 5.906, 22.203], [1.794, 9.757, 13.604], [8.137, 4.157, 21.924], [9.032, 7.73, 14.048], [3.207, 5.907, 23.729], [2.637, 7.452, 19.075], [7.024, 9.409, 22.202], [1.604, 2.446, 20.055], [9.564, 5.646, 15.691], [9.01, 0.911, 15.861], [2.88, 8.953, 17.679], [4.355, 7.651, 23.293], [1.77, 5.901, 22.206], [8.459, 9.408, 23.73], [0.381, 4.223, 19.554], [0.396, 5.909, 23.678], [7.022, 2.408, 22.209], [5.533, 9.071, 17.934], [4.538, 1.797, 13.171], [7.042, 9.556, 20.092], [7.94, 0.295, 14.521], [1.567, 5.941, 20.031], [4.488, 7.903, 15.538], [6.969, 3.869, 17.53], [0.983, 8.088, 15.163], [8.458, 2.407, 23.737], [5.646, 5.906, 23.67], [0.398, 2.404, 23.68], [2.886, 4.153, 21.921], [8.838, 9.525, 13.334], [5.361, 10.404, 14.83], [1.421, 5.231, 14.878], [3.651, 9.865, 12.886], [10.362, 6.571, 14.304], [6.226, 6.423, 17.531], [0.645, 7.759, 18.067], [4.901, 4.909, 19.955], [4.582, 4.924, 15.301], [4.366, 3.411, 18.774], [4.637, 6.323, 16.439], [9.947, 2.601, 15.218], [10.479, 0.09, 14.018], [3.012, 4.152, 14.546], [2.48, 10.111, 15.489], [9.616, 4.204, 17.918], [6.917, 2.012, 19.93], [1.201, 9.152, 16.687], [10.067, 10.026, 16.836], [0.112, 1.939, 13.402], [7.64, 0.923, 17.601], [8.132, 0.571, 19.41]]}, "structure_after_r2SCAN": {"cell_angstrom": [10.5, 10.5, 29.0], "elements": "Si Si O O O O O Si O O Si O O O Si O O O Si O O Si Si O O O O Si O O O O Si O Si O Si O Si O O O O O Si O Si Si Si O O Si Si O O O O O O Si O O O O O Si O Si Si O Si O O O O Hf O Hf Hf Hf O O O O O O Hf Hf Hf O O O Hf Hf Hf O O O O O Hf O O O O Hf Hf O O Hf O Hf O O O Hf Hf O O O Hf Hf O O Hf O Hf Hf O Hf O Hf O O O O O O O O O O O O Mg O O O Nb O O Mg O O Nb O O Mg O O O Nb O Mg O Nb", "tags": "0001110101000000110010010001101100011110110111111000000001011011000101102221221221121121121221121121222211112222121212121211112221221111111122221111111111111111111111", "positions_angstrom": [[7.484, 8.54, 6.227], [7.099, 0.85, 6.216], [1.597, 6.34, 5.884], [6.34, 10.536, 12.166], [5.489, 4.671, 12.032], [8.589, 0.78, 11.218], [4.735, 9.194, 8.893], [2.348, 7.383, 11.238], [6.748, 2.186, 5.349], [0.517, 0.628, 10.839], [2.865, 2.581, 6.352], [6.34, 3.605, 7.46], [8.898, 7.745, 6.274], [1.711, 3.65, 5.915], [1.023, 4.974, 6.526], [5.766, 0.5, 7.115], [3.583, 6.386, 11.652], [8.102, 4.52, 11.972], [5.43, 6.338, 5.99], [4.28, 2.982, 5.712], [6.65, 2.491, 11.063], [6.027, 9.98, 8.366], [9.657, 0.68, 8.046], [10.147, 2.926, 11.638], [5.428, 6.012, 7.606], [2.886, 7.628, 7.841], [1.308, 4.886, 8.128], [3.99, 4.85, 11.476], [1.445, 6.406, 10.347], [9.919, 5.189, 6.334], [6.633, 0.331, 9.57], [10.461, 5.298, 12.811], [6.574, 5.019, 8.242], [10.076, 2.051, 8.84], [5.82, 3.424, 5.919], [1.582, 3.04, 10.065], [6.998, 0.921, 11.011], [3.163, 3.739, 12.428], [5.148, 0.191, 13.253], [6.456, 7.503, 5.561], [3.69, 1.828, 10.595], [9.906, 4.976, 10.097], [7.07, 8.876, 7.775], [1.693, 7.946, 12.58], [6.748, 4.083, 11.231], [6.635, 4.796, 9.798], [9.679, 4.547, 11.652], [3.376, 2.071, 12.196], [9.667, 10.143, 10.703], [3.097, 2.569, 7.951], [2.08, 8.963, 5.755], [1.762, 10.338, 6.586], [2.645, 7.499, 6.237], [8.332, 1.097, 7.235], [2.472, 10.2, 8.029], [7.482, 9.965, 5.415], [10.321, 6.966, 8.285], [2.667, 8.644, 10.266], [4.007, 6.961, 5.547], [0.508, 5.814, 9.226], [2.105, 1.337, 12.848], [2.395, 1.121, 5.831], [9.467, 9.974, 9.099], [3.811, 4.33, 9.931], [0.201, 0.15, 6.915], [9.241, 6.435, 7.164], [7.943, 5.784, 7.855], [0.286, 2.15, 10.3], [3.154, 8.936, 8.763], [9.606, 8.88, 11.601], [3.09, 2.926, 9.518], [5.884, 4.93, 5.263], [6.247, 3.803, 21.571], [6.249, 7.304, 21.565], [8.775, 0.31, 21.766], [10.558, 7.353, 19.562], [8.772, 7.308, 21.762], [4.991, 0.304, 23.149], [6.858, 7.481, 19.042], [10.24, 3.806, 23.161], [3.521, 7.3, 21.756], [7.43, 5.414, 19.778], [5.045, 6.53, 19.446], [1.0, 0.316, 21.567], [8.859, 7.233, 18.482], [10.09, 5.383, 19.621], [4.992, 3.802, 23.154], [6.546, 2.068, 18.067], [0.9, 3.718, 16.188], [6.28, 2.056, 23.528], [10.207, 1.452, 19.424], [0.996, 3.804, 21.578], [10.241, 7.307, 23.15], [3.34, 2.138, 17.708], [8.624, 5.111, 18.041], [3.841, 2.05, 23.583], [2.306, 8.898, 19.939], [10.185, 9.413, 19.613], [1.032, 9.058, 23.512], [3.737, 6.014, 17.257], [2.409, 9.054, 22.044], [0.998, 7.302, 21.567], [3.525, 0.307, 21.758], [3.842, 9.052, 23.57], [2.218, 0.436, 17.739], [1.352, 0.207, 19.51], [4.944, 9.508, 16.358], [5.022, 0.977, 17.222], [9.091, 5.562, 23.582], [10.244, 0.308, 23.152], [6.251, 0.314, 21.569], [2.405, 2.054, 22.057], [2.731, 2.606, 15.85], [6.28, 9.055, 23.516], [2.121, 3.815, 17.885], [7.657, 5.556, 22.054], [2.084, 9.667, 13.552], [8.772, 3.807, 21.774], [9.31, 7.427, 14.198], [3.842, 5.557, 23.58], [3.25, 7.089, 18.927], [7.659, 9.058, 22.053], [2.275, 2.067, 19.852], [9.953, 5.392, 15.989], [9.482, 0.58, 15.787], [3.444, 8.641, 17.548], [4.989, 7.301, 23.144], [2.404, 5.551, 22.056], [9.093, 9.057, 23.58], [0.915, 3.845, 19.442], [1.031, 5.558, 23.528], [7.656, 2.058, 22.059], [6.133, 8.727, 17.718], [4.666, 1.779, 13.117], [7.637, 9.216, 19.936], [8.226, -0.087, 14.643], [2.19, 5.607, 19.903], [5.058, 7.71, 15.329], [7.486, 3.551, 17.374], [1.33, 7.814, 15.153], [9.093, 2.056, 23.588], [6.28, 5.555, 23.521], [1.032, 2.054, 23.531], [3.521, 3.803, 21.772], [9.08, 9.18, 13.427], [5.599, 10.402, 14.73], [1.735, 4.935, 14.838], [3.89, 9.819, 12.749], [10.664, 6.319, 14.514], [6.862, 6.124, 17.273], [1.241, 7.432, 17.956], [5.579, 4.616, 19.805], [5.065, 4.741, 15.037], [4.948, 3.118, 18.695], [5.256, 6.109, 16.199], [10.311, 2.343, 15.14], [10.725, -0.109, 14.027], [3.419, 3.907, 14.534], [2.899, 9.814, 15.372], [10.126, 3.634, 17.857], [7.521, 1.731, 19.834], [1.716, 8.902, 16.661], [10.575, 9.768, 16.864], [0.254, 1.749, 13.277], [8.188, 0.623, 17.558], [8.725, 0.256, 19.342]]}, "run_times": ["melt and quench of 2 cells with the learned potential PET-MAD, 64 runs (166 atoms): 3,460 to 5,289 s each on 4 vCPUs (AMD EPYC).", "r²SCAN relaxation, 128 runs (166 atoms): 103 to 1,461 s each on 16 vCPUs (AMD EPYC, Intel Xeon).", "HSE06 single point, 4 runs (166 atoms): 423 to 511 s each on 16 vCPUs (AMD EPYC)."]}